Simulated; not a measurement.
{"formula": "Ca2Ni2Rh", "space_group": "Immm", "property": "Bader charges", "method": {"name": "r²SCAN, with Bader's analysis of the density", "program": "our DFT code", "known_error": "In our tests on over 100 crystals, our DFT code's and VASP's mean charges of an element differed by 0.01 e in the median, and by about 0.3 e at most, in perchlorates, where our DFT code's match a calculation with all the electrons."}, "notes": ["A Bader charge is not an oxidation state: in a salt it's usually smaller, and in an alloy it also counts how the atoms share the space.", "Our own script averages the atoms' charges, and gives any maximum of the density on a bond between two like atoms of a non-metal or metalloid to those atoms.", "Electrons between the atoms, as in an electride, count as an atom's unless the density has a maximum there."], "structure": {"cell": {"a": 4.298, "b": 4.857, "c": 8.779}, "sites": [["Ca", "4i", 0, 0, 0.3034], ["Ni", "4g", 0, 0.2515, 0], ["Rh", "2b", 0, 0.5, 0.5]], "relaxed_in": "r²SCAN", "starting_structure": "a calculated one from the Alexandria database"}, "values": {"mean_charges_e": {"Ca": 1.3, "Ni": -0.7, "Rh": -1.22}, "mean_basin_volumes_Å3": {"Ca": 13.8, "Ni": 18.9, "Rh": 26.2}}, "ground_state": {"method": "r²SCAN", "program": "our DFT code", "energy_above_hull_meV_per_atom": 29, "magnetic_order": "none"}, "run_times": {"this_property": ["Our DFT code, r²SCAN single point with Bader charges (5 atoms, 960 k-points): 22 s on 4 vCPUs (AMD EPYC)."]}}